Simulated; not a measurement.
{"property": "capture of carriers at a defect's level", "host": "wurtzite GaN", "formula": "GaN", "space_group": "P6_3mc", "defect": "Li on a site of Ga next to Mn on a site of Ga", "symbol": "Li_Ga–Mn_Ga", "level": "(+1/0)", "series": ["Capture at the levels of Li_Ga–Mn_Ga in wurtzite GaN", "Capture at the (+1/0) level of Li_Ga in wurtzite GaN, alone and with a neighbouring defect", "Capture at the (+1/0) level of Mn_Ga in wurtzite GaN, alone and with a neighbouring defect"], "method": "Every value is calculated by DFT, and not measured, in our plane-wave PAW DFT code. Each is under its method's name: the screened hybrid HSE06; DD-r²SCAN, which is r²SCAN with a share of 1/ε∞ = 0.184 of unscreened exact exchange; the middle-range hybrid HISS; or plain r²SCAN, whose gap is too narrow. The cell has 156 sites, on r²SCAN's lattice, with one mean-value k-point and smooth cutoffs centred on 480 eV (HSE06 and HISS) and 510 eV (DD-r²SCAN and r²SCAN). Each charge's start came from a search of many sites, shapes and spins in r²SCAN and HSE06, on an earlier build. HSE06 relaxed those starts. To find two states that a downhill path joins, one charge's structure is then given the other charge and relaxed. Each method relaxed both states at those spins, and followed each along the line through the minima, with closed shells kept unpolarised. Lower electronic states were searched for at both minima's structures, and not at the other points. The points take a looser SCF tolerance than the default, which moved a test's energy by under 0.2 meV. Where the carrier leaves its orbital on the defect, the difference of the two curves is extended as a straight line. Levels have Kumagai and Oba's correction (Phys. Rev. B 89, 195205), and count from that method's own band edges. The ions beyond the cell are added, as a second vibration that a point charge displaces, to the relaxation energies, Huang–Rhys factors, light, barriers and cross-sections. Cross-sections follow Alkauskas, Yan and Van de Walle (Phys. Rev. B 90, 075202), on each method's anharmonic curves. All take HSE06's electron–phonon coupling with the bands within 26 meV of the edge, uncorrected for the cell's charge, and a point charge's Sommerfeld factor at HSE06's harmonic mean mass. That analysis is by our own code. There is no spin–orbit coupling, dispersion term, vibrational entropy or narrowing of the gap by vibrations.", "lab_check": {"result": "This kind missed most of the marks that were set before it was compared with measurements. Only its levels passed. The figures are HSE06's, mostly for Si, Ge and GaN, and no gate oxide or silicon nitride was checked.", "levels": "Passed in HSE06 and DD-r²SCAN, and missed in the other two. 55 of 57 were found, and missed by 0.13 eV on average (10% of the gap), and by up to 0.67. DD-r²SCAN's missed by 0.13, HISS's by 0.18 and r²SCAN's by 0.28. Differences within a host missed by 0.14 eV, which is 90% of their mean size, though those over 0.2 eV had the right sign in 93% of pairs. The only three in oxides (Ga₂O₃ and ZnO) were all about 0.4 eV too shallow (34 to 71% of their depth). HSE06's gaps of GaN and AlN are 8% too narrow, and the other hybrids' 5 to 16% too wide. Oxides' gaps may be further off.", "relaxation_energies": "Missed. 20 were too large by 0.17 eV on average (53% of the measured mean), as an offset and not a factor, and the other hybrids' were larger still. In GaN about 0.07 eV of that comes from how the measured ones are defined. Changes within a host were good to 28%, and those over 0.1 eV had the right sign in 96% of pairs. Ten phonon energies were 37% too low, largely as they leave out the ions beyond the cell.", "light": "Missed. All 16 energies were too low, by 0.45 eV on average (17%; DD-r²SCAN's missed by 12% and HISS's by 11%) and by up to 1.3 in ZnO, though changes over 0.2 eV within a host all had the right sign. Ten widths in GaN were within 11% on average, but their order was unreliable.", "cross_sections": "Missed badly. 30 of 44 got a value. The 16 that release under three times their relaxation energy were off by a median factor of 10, and by up to 10⁵. The other 14 were off by a median factor of about 6,000, and by up to 10¹⁰ or more, nearly all too low, as were all 7 at attractive centres.", "barriers": "Missed. The cross-sections' own had a value for only 11, which missed by 0.02 eV on average, or as much as their size. Of the 16 classical barriers on the curves, 8 were under 0.1 eV, and the rest were 0.12 to 2.3 eV. So a high barrier or a small cross-section here doesn't show that the real capture is slow."}, "known_error": "A random sample, of 69 levels of 25 defects, was repeated in HSE06 in a cell about twice as large, at one k-point. In gaps over 2 eV the levels moved by 0.3% of the gap on average, the relaxation energies by 1.5% of their mean and the barriers by 5% of theirs. In narrower gaps those were 1.3%, 7% and 27%, the last mostly in a few cases. Cross-sections typically moved under twofold, but at worst by over 10⁵ (in Ge). By the later, fuller set of those repeats, about one in nine distances between the minima, and one in seven Huang–Rhys factors, moved by 10% or more. Searching 26 crossings in all coordinates changed their barriers by about 20% of their mean, and lowered 5 by over 0.1 eV. In a small cell, VASP's HSE06 repeated 172 sums of the two relaxation energies to 0.3% of their mean in the wider gaps, and to 0.5% in the narrower. In one more it ended in another electronic state, and was 55% higher. A barrier that rests on an extended curve is rough. Searching 61 defects again, with three times the random moves, found a lower state at 7 of their 183 stable charges (4%).", "definitions": "Q is the mass-weighted distance along the straight line from the higher charge's minimum (x = 0) to the lower's (x = 1). A charge's relaxation energy is its energy at the other's structure above its own minimum. Its phonon energy is from the cell's curvature along Q about that minimum, and its Huang–Rhys factor counts the phonons in its relaxation. A barrier on the curves is the least classical energy at which the two states meet, with the carrier at its band's edge. Tunnelling or a crossing off the line can make a real activation energy far lower, and a repulsive centre's field adds to it. Marcus's is (released − λ)²/4λ, for the mean relaxation energy λ, where the two are within twofold. A capture is inverted if it releases more than the final charge's relaxation energy. Light's energies are vertical ones, between the level and that band's edge. They're given where they lie in the gap and both charges keep the carrier on the defect, and don't show that it glows. A width is at half height, for a Gaussian. It takes one vibration along the line for all those in the cell, and so is narrower than they would give wherever soft and stiff ones both take part. A cross-section is for direct capture by many phonons alone, into one final structure, and is the coefficient over √(3kT/m), with the density-of-states mass. It leaves out capture through excited or hydrogen-like states, other vibrations, Auger capture and light, so a real one can be far larger. The carrier is taken to be in its band, though many oxides trap holes by themselves. A host's atom between the sites, with an empty site beside it, has sometimes just swung aside by about 1 Å, with its bonds whole. A small v is a vacancy.", "notes_with_values_in_HSE06_unless_they_name_another_method": ["Some of these results are doubtful; see the notes after them."], "band_gap_eV": {"HSE06": 3.21, "DD-r²SCAN": 3.69, "HISS": 4.06, "r²SCAN": 2.36}, "level_above_valence_band_eV": {"HSE06": 0.43, "DD-r²SCAN": 0.72, "HISS": 0.85, "r²SCAN": -0.01}, "distance_between_the_minima_u½Å": {"HSE06": 1.88, "DD-r²SCAN": 1.91, "HISS": 2.01, "r²SCAN": 1.47}, "longest_move_of_an_atom_Å": {"HSE06": 0.27, "DD-r²SCAN": 0.27, "HISS": 0.31, "r²SCAN": 0.19}, "part_of_each_relaxation_energy_from_ions_beyond_the_cell_eV": 0.14, "states": [{"charge": 1, "net_spin_μB": 1, "structure_in_HSE06": "One Li lies on a 4-fold site of Ga, with 4 N at 1.93 to 2.44 Å. One Mn lies on a 4-fold site of Ga, with 4 N at 1.72 to 1.83 Å. Those two atoms are 3.01 Å apart.", "relaxation_is_a_rough_one_from_an_extended_curve_in": "HSE06, DD-r²SCAN and r²SCAN", "relaxation_energy_eV": {"HSE06": 0.63, "DD-r²SCAN": 0.71, "HISS": 0.85, "r²SCAN": 0.35}, "phonon_energy_meV": {"HSE06": 35, "DD-r²SCAN": 36, "HISS": 38, "r²SCAN": 28}, "Huang_Rhys_factor": {"HSE06": 15.0, "DD-r²SCAN": 17.0, "HISS": 20.0, "r²SCAN": 8.9}}, {"charge": 0, "net_spin_μB": 2, "structure_in_HSE06": "One Li lies on a 4-fold site of Ga, with 4 N at 1.98 to 2.28 Å. One Mn lies on a 4-fold site of Ga, with 4 N at 1.70 to 1.84 Å. Those two atoms are 3.24 Å apart.", "relaxation_energy_eV": {"HSE06": 0.83, "DD-r²SCAN": 0.86, "HISS": 0.96, "r²SCAN": 0.57}, "phonon_energy_meV": {"HSE06": 45, "DD-r²SCAN": 45, "HISS": 46, "r²SCAN": 44}, "Huang_Rhys_factor": {"HSE06": 17.0, "DD-r²SCAN": 18.0, "HISS": 19.0, "r²SCAN": 11.0}}], "electron_capture": {"reaction": "Li_Ga–Mn_Ga(+1) + e⁻ → Li_Ga–Mn_Ga(0)", "centre": "attractive", "energy_released_eV": {"HSE06": 2.79, "DD-r²SCAN": 2.97, "HISS": 3.21, "r²SCAN": 2.37}, "barrier_rests_on_an_extended_curve_in": "HSE06, DD-r²SCAN, HISS and r²SCAN", "Marcus's_barrier_eV": {"HSE06": 1.44, "DD-r²SCAN": 1.52, "HISS": 1.47, "r²SCAN": 2.0}, "emitted_light_eV": {"HSE06": 1.95, "DD-r²SCAN": 2.11, "HISS": 2.25, "r²SCAN": 1.8}, "its_width_at_0_K_eV": {"HSE06": 0.47, "DD-r²SCAN": 0.48, "HISS": 0.49, "r²SCAN": 0.44}, "absorbed_light_that_frees_the_carrier_eV": {"HISS": 4.06}, "doubts_on_the_cross_section": "In HSE06 the capture releases over three times its relaxation energy, where one vibration gives far too little, and other routes usually take over. The coupling along the line is very weak, as it is where symmetry forbids it, so other vibrations, or a band just past the edge, may carry the capture. An attractive centre often captures much faster through its hydrogen-like states.", "direct_multiphonon_cross_section_at_300_K_cm²": {"HSE06": "under 1e-24", "DD-r²SCAN": "under 1e-24", "HISS": "under 1e-24", "r²SCAN": "under 1e-24"}, "in_HSE06": {"coupling_eV_per_u½Å": 0.0031, "coupling_taken_at": "Li_Ga–Mn_Ga(+1)", "Sommerfeld_factor_at_300_K": 7.4}}, "hole_capture": {"reaction": "Li_Ga–Mn_Ga(0) + h⁺ → Li_Ga–Mn_Ga(+1)", "centre": "neutral", "energy_released_eV": {"HSE06": 0.43, "DD-r²SCAN": 0.72, "HISS": 0.85, "r²SCAN": -0.01}, "barrier_rests_on_an_extended_curve_in": "HSE06, DD-r²SCAN and r²SCAN", "barrier_on_the_curves_eV": {"HSE06": 0.02, "DD-r²SCAN": 0.0, "HISS": 0.0}, "Marcus's_barrier_eV": {"HSE06": 0.03, "DD-r²SCAN": 0.0, "HISS": 0.0, "r²SCAN": 0.12}, "absorbed_light_that_frees_the_carrier_eV": {"HSE06": 1.26, "DD-r²SCAN": 1.58, "HISS": 1.81, "r²SCAN": 0.56}, "direct_multiphonon_cross_section_at_300_K_cm²": {"HSE06": 7.8e-16, "DD-r²SCAN": 1.6e-15, "HISS": 1.7e-15, "r²SCAN": 1.9e-17}, "its_range_among_the_hybrids_in_decades": 0.3, "in_HSE06": {"coupling_eV_per_u½Å": 0.011, "coupling_taken_at": "Li_Ga–Mn_Ga(+1)", "Sommerfeld_factor_at_300_K": 1.0, "coefficient_at_300_K_cm³_per_s": 7.9e-09, "cross_section_cm²": {"150 K": 1.1e-15, "450 K": 6.2e-16}, "its_activation_energy_near_300_K_eV": -0.01}}, "agreement_between_methods": {"the_level_lies": {"in the gap's lower half": "HSE06, DD-r²SCAN and HISS", "outside the gap": "r²SCAN"}, "the_lower_barrier_on_the_curves_is": {"the hole's": "HSE06, DD-r²SCAN, HISS and r²SCAN"}, "the_electron's_capture_is": {"inverted": "HSE06, DD-r²SCAN, HISS and r²SCAN"}, "the_hole's_capture_is": {"not inverted": "HSE06 and r²SCAN", "inverted": "DD-r²SCAN and HISS"}, "range_of_λ_among_the_hybrids_as_percent_of_its_mean": 21}, "atoms_in_HSE06": {"orbital_that_takes_the_carrier": "By Löwdin's projections at x = 0.5 and one k-point, which can make like atoms differ, it has 62% on N7 (mostly p) and 5% on N10 (mostly p), and 5% on the half of the atoms that is furthest from the defect.", "bonds_and_near_distances_that_change_most_Å_from_+1_to_0": ["N7–Li1 2.437 → 2.007", "N1–Li1 2.111 → 2.276", "N7–Ga3 1.941 → 1.877", "N7–Ga1 1.944 → 1.889", "Ga2–N7 1.944 → 1.889", "N6–Li1 1.931 → 1.985"], "columns": "atom | place at x = 0, in Å from the defect's middle | move to x = 1, in Å | moments at x = 0 and 1, in μB | Bader charges likewise", "nearest_atoms": ["Li1 | 0.00 -0.94 1.17 | 0.00 -0.07 0.26 | -0.01 0.00 | 0.88 0.87", "Mn1 | 0.00 0.94 -1.17 | 0.00 -0.01 0.01 | 2.03 2.04 | 1.69 1.69", "N1 | 0.00 1.07 0.54 | 0.00 0.01 -0.01 | -0.03 -0.04 | -1.40 -1.35", "N2 | 0.00 -0.78 -1.76 | 0.00 -0.01 -0.01 | -0.04 -0.03 | -1.50 -1.50", "N3 | -1.49 1.81 -1.79 | 0.00 0.00 0.00 | -0.03 -0.02 | -1.50 -1.51", "N4 | 1.49 1.81 -1.79 | 0.00 0.00 0.00 | -0.03 -0.02 | -1.50 -1.51", "N5 | -1.66 -1.85 0.79 | -0.01 -0.01 -0.02 | -0.02 0.00 | -1.74 -1.73", "N6 | 1.66 -1.85 0.78 | 0.01 -0.01 -0.02 | -0.02 0.00 | -1.74 -1.73", "N7 | 0.00 -0.91 3.61 | 0.00 0.01 -0.18 | -0.70 0.00 | -1.28 -1.73", "Ga1 | -1.65 -1.86 4.01 | 0.09 0.05 -0.02 | -0.02 0.00 | 1.70 1.69", "Ga2 | 1.65 -1.86 4.01 | -0.09 0.05 -0.02 | -0.02 0.00 | 1.70 1.69", "Ga3 | 0.00 0.98 4.02 | 0.00 -0.09 -0.02 | -0.02 0.00 | 1.69 1.68", "N8 | 1.59 -1.83 5.97 | 0.00 0.00 0.00 | -0.04 0.00 | -1.67 -1.69", "N9 | -1.60 -1.83 5.97 | 0.00 0.00 0.00 | -0.04 0.00 | -1.67 -1.69", "N10 | 0.00 0.94 5.96 | 0.00 0.01 0.01 | -0.04 0.00 | -1.67 -1.69"]}, "curves_in_HSE06": {"columns": "x | Q in u½Å | the cell's energy in eV above its own minimum, of Li_Ga–Mn_Ga(+1) | of Li_Ga–Mn_Ga(0). Brackets mark a point that the curve leaves out, as one charge's electrons are changing their state there or before it, and a dash one that wasn't obtained.", "points": ["-2.20 | -4.14 | 2.598 | –", "-1.61 | -3.04 | 1.399 | –", "-1.06 | -1.99 | 0.601 | (1.747)", "-0.52 | -0.98 | 0.144 | 1.472", "0.00 | 0.00 | 0.000 | 0.689", "0.25 | 0.47 | 0.033 | 0.404", "0.50 | 0.94 | 0.128 | 0.188", "0.75 | 1.41 | 0.275 | 0.050", "1.00 | 1.88 | (0.442) | 0.000", "1.78 | 3.34 | – | 0.648", "2.09 | 3.93 | – | 1.458", "2.38 | 4.47 | – | 2.672"]}, "host_crystal": {"primitive_cell_Å": ["3.1839 0.0000 0.0000", "-1.5920 2.7574 0.0000", "0.0000 0.0000 5.1846"], "supercell_matrix": [[3, -1, 1], [-2, -3, 2], [1, -2, -2]], "nearest_image_Å": 12.6, "means_over_directions_in_r²SCAN": {"optical_permittivity": 5.43, "static_permittivity": 9.95, "mean_longitudinal_optical_phonon_meV": 91}, "masses_of_one_band_and_valley_in_HSE06": {"electron": {"density_of_states": 0.2, "harmonic_mean": 0.2}, "hole": {"density_of_states": 1.4, "harmonic_mean": 0.51}}}, "notes_on_the_results": {"notes_with_values_in_HSE06_unless_they_name_another_method": ["In the search for starts Li_Ga–Mn_Ga(+1) had another spin within 0.1 eV, so its spin is undecided.", "In r²SCAN the search's lowest Li_Ga–Mn_Ga(+1) had a net spin of 3 μB, but that method's values here are at HSE06's spin.", "Li_Ga–Mn_Ga(+1) has opposed moments, and may be a broken-symmetry stand-in for its true spin state.", "In r²SCAN the level lies outside the gap, so one of the two charges would give up its carrier to a band."]}, "run_times": ["HSE06 relaxation and search for lower electronic states in our DFT code, 3 runs (156 atoms): 29 to 36 s each on one H100.", "HSE06 in our DFT code: both charges' relaxations, the points of both curves, and the searches for lower electronic states (156 atoms): 228 s on one H100.", "HSE06 relaxation of the perfect supercell, and band edges in the primitive cell, in our DFT code (156 atoms): 19 s on one H200.", "HSE06 electron–phonon couplings with the band edges in our DFT code (156 atoms): 160 s on one H100.", "DD-r²SCAN in our DFT code: both charges' relaxations, the points of both curves, and the searches for lower electronic states (156 atoms): 254 s on one H100.", "DD-r²SCAN relaxation of the perfect supercell, and band edges in the primitive cell, in our DFT code (156 atoms): 17 s on one H200.", "HISS in our DFT code: both charges' relaxations, the points of both curves, and the searches for lower electronic states (156 atoms): 321 s on one H100.", "HISS relaxation of the perfect supercell, and band edges in the primitive cell, in our DFT code (156 atoms): 28 s on one H200.", "r²SCAN in our DFT code: both charges' relaxations, the points of both curves, and the searches for lower electronic states (156 atoms): 835 s on 32 vCPUs (Intel Xeon 6975P-C).", "r²SCAN relaxation of the perfect supercell, and band edges in the primitive cell, in our DFT code (156 atoms): 12 s on one H200."]}